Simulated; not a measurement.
{"material": "ZrMo₂ on GaN(000-1)", "family": "contacts to nitride semiconductors", "design": {"semiconductor": "GaN", "face": "(000-1)", "contact": "ZrMo2"}, "name": "ZrMo₂ on GaN(000-1)", "semiconductor": "GaN", "semiconductor_face": "(000-1)", "contact": "ZrMo2", "contact_structure": "relaxed from COD 1522745", "contact_space_group": "Fd-3m", "spin": "none, so any magnetic order is left out", "terminating_element": null, "segregated_element": null, "method": "Periodic cells of alternating semiconductor and contact, each with two interfaces and its own orientation of the contact, which takes the strain. The learned potential PET-MAD chose each cell's endings and arrangement. Our DFT code then relaxed all but the semiconductor's middle in r²SCAN (PAW, 480 eV). A barrier joins r²SCAN's Fermi level to the bulk's HSE06 band edges through the electrostatic potential in that middle, with spin–orbit coupling in the valence edge. It is the named face's, and the interface energy is the mean of that face's and the opposite one's. The interface energy is against the bulk semiconductor and the strained contact, whose strain energy is the learned potential's, at the chemical potentials given, which are in the middle of any range that is left free, and against the pure element for any added atoms. That with no reservoir has each cell at the potentials that favour it least, of those that the two crystals allow. A relaxation has settled once its forces are under 0.12 eV/Å and the next step promises under 0.03 eV, or once they are under 0.35 eV/Å and two steps have gained under 0.03 eV.", "check_against_measurements": {"summary": "This method failed its comparison with measurements on such contacts. Against published electron barriers of 13 contacts on GaN and AlN, it was 1.16 eV off (root mean square), though studies of n-type and p-type layers differ by more than that among themselves. Within one study, the difference between two contacts was 1.00 eV off, which is worse than the 0.42 eV of predicting none. AlGaN₂, BN, most compounds and interface energies are unchecked. That comparison came before the search was made to favour stoichiometric faces, and a rerun of most of its cases was still worse than predicting none. The calculated gaps of GaN and AlN are 3.15 and 5.61 eV, against a measured 3.43 (Liu et al., MRS Proceedings) and 6.02 (Physical Review B 82, 075208, 2010). So these values are this method's, and aren't known to be a real contact's.", "properties": {}}, "notes": ["on this polar face the barrier is rough, as the potential's slope in the semiconductor's middle is followed in a straight line to the face", "every interface is clean and at 0 K; the search lets the outer 3 to 4 Å of each crystal mix, which for a reactive metal can take up most or all of the contact, as that may be only 11 Å thick", "the search is short and can miss the lowest arrangement, and the barriers have no image lowering or band bending", "the k-mesh is shifted to leave out the zone's centre, so states at a band's very edge aren't sampled; a negative barrier means that the Fermi level lies in the band, and its size is rough", "VASP supplied the band edges' small steps from the k-mesh to the true extrema, and the spin–orbit shift", "in choosing the cells, any more or less N than a stoichiometric face has was priced at whichever end of the semiconductor's range of chemical potentials favours it least", "the search could add or remove outer atoms, so the element that meets the contact needn't be the one that usually ends this face"], "caution": "Some of these results are doubtful; see the notes after them.", "electron_barrier_eV": 0.38, "hole_barrier_eV": 2.78, "hse06_band_gap_eV": 3.15, "interface_energy_J_per_m2": -0.68, "interface_energy_with_no_reservoir_J_per_m2": -0.1, "values_are": "means over the cells", "cells_without_a_result": 0, "barrier_standard_error_eV": 0.27, "barrier_standard_error_is": "from the 0.27 eV by which such a contact's cells usually scatter", "chemical_potentials_against_the_elements_eV": {"Ga": -0.65, "N": -0.65, "Zr": -0.2, "Mo": -0.1}, "cells": [{"contact_face": "(111)", "contact_strains_percent": [2.9, 2.9], "area_angstrom2": 26.4, "formula": "Ga24Mo12N26Zr9", "electron_barrier_eV": 0.38, "hole_barrier_eV": 2.78, "interface_energy_J_per_m2": -0.68, "rough_electron_barrier_at_the_opposite_face_eV": 1.08, "k_mesh": [6, 6, 1], "largest_force_eV_per_angstrom": 0.079, "relaxation_settled": true, "thickest_mixed_layer_angstrom": 1.1, "contact_atoms": 21, "contact_atoms_over_3.6_angstrom_from_the_semiconductors": 10, "structure_from_the_learned_potential": {"lattice_angstrom": [[4.783, 2.761, 0.0], [-4.783, 2.761, 0.0], [-1.482, -0.826, 36.942]], "species": ["Mo", "Mo", "Mo", "Zr", "Mo", "Zr", "N", "N", "N", "Ga", "Ga", "Ga", "N", "N", "Ga", "Ga", "Ga", "N", "N", "N", "Ga", "Ga", "Ga", "N", "N", "N", "Ga", "Ga", "Ga", "N", "N", "N", "Ga", "Ga", "Ga", "N", "N", "N", "Ga", "Ga", "Ga", "N", "N", "N", "Ga", "Ga", "Ga", "N", "N", "N", "Ga", "Ga", "Ga", "Zr", "Zr", "N", "N", "N", "Zr", "Mo", "Mo", "Mo", "Zr", "Mo", "Zr", "Mo", "Mo", "Mo", "Zr", "Mo", "Zr"], "cartesian_positions_angstrom": [[2.265, 4.097, -13.135], [-0.107, 2.679, -13.109], [2.31, 1.324, -13.071], [4.746, 2.729, -11.328], [-1.6, 2.734, -10.899], [1.582, 2.76, -10.54], [-1.435, 0.992, -9.967], [-0.175, 3.767, -9.962], [1.592, 2.741, -7.562], [-1.54, 0.938, -8.022], [-0.054, 3.712, -8.02], [1.595, 0.846, -8.285], [-1.626, 2.769, -7.43], [0.034, 0.013, -7.427], [-1.608, 2.767, -5.485], [0.016, 0.007, -5.481], [1.594, 2.748, -5.535], [-3.187, 3.692, -4.865], [3.182, 3.675, -4.889], [0.006, 3.676, -4.89], [-3.188, 3.682, -2.917], [3.188, 3.682, -2.917], [0.0, 3.682, -2.917], [-1.594, 2.761, -2.277], [0.0, 0.0, -2.277], [1.594, 2.761, -2.277], [-1.594, 2.761, -0.32], [0.0, 0.0, -0.32], [1.594, 2.761, -0.32], [-3.188, 3.682, 0.32], [3.188, 3.682, 0.32], [0.0, 3.682, 0.32], [-3.188, 3.682, 2.277], [3.188, 3.682, 2.277], [0.0, 3.682, 2.277], [-1.594, 2.761, 2.917], [0.0, 0.0, 2.917], [1.594, 2.761, 2.917], [-1.594, 2.765, 4.86], [0.001, 0.003, 4.86], [1.595, 2.764, 4.86], [-3.188, 3.684, 5.513], [3.189, 3.684, 5.513], [0.0, 3.684, 5.512], [-0.001, 3.683, 7.452], [-1.593, 0.925, 7.452], [1.593, 0.926, 7.452], [0.001, 0.006, 8.094], [1.59, 2.764, 8.096], [-1.593, 2.762, 8.096], [-0.003, 5.443, 10.038], [-1.667, 2.81, 10.04], [1.674, 2.81, 10.04], [3.19, 1.864, 12.239], [-3.188, 1.865, 12.28], [3.018, 3.578, 13.36], [-2.991, 3.613, 13.36], [-0.019, 3.912, 13.362], [0.003, 1.862, 13.608], [2.461, 3.369, 15.333], [-2.538, 3.239, 15.333], [0.074, 4.502, 15.329], [-0.0, 1.866, 16.864], [-1.598, 4.627, 17.41], [1.591, 4.626, 18.007], [-0.806, 3.244, 19.571], [1.59, 1.869, 19.581], [3.982, 3.243, 19.579], [1.589, 4.632, 21.182], [-0.001, 1.862, 21.728], [-1.602, 4.629, 22.257]]}, "structure_relaxed_in_r2scan": {"lattice_angstrom": [[4.783, 2.761, 0.0], [-4.783, 2.761, 0.0], [-1.462, -0.814, 36.993]], "species": ["Mo", "Mo", "Mo", "Zr", "Mo", "Zr", "N", "N", "N", "Ga", "Ga", "Ga", "N", "N", "Ga", "Ga", "Ga", "N", "N", "N", "Ga", "Ga", "Ga", "N", "N", "N", "Ga", "Ga", "Ga", "N", "N", "N", "Ga", "Ga", "Ga", "N", "N", "N", "Ga", "Ga", "Ga", "N", "N", "N", "Ga", "Ga", "Ga", "N", "N", "N", "Ga", "Ga", "Ga", "Zr", "Zr", "N", "N", "N", "Zr", "Mo", "Mo", "Mo", "Zr", "Mo", "Zr", "Mo", "Mo", "Mo", "Zr", "Mo", "Zr"], "cartesian_positions_angstrom": [[2.283, 4.073, -13.15], [-0.081, 2.645, -13.152], [2.3, 1.309, -13.108], [4.739, 2.68, -11.363], [-1.594, 2.684, -10.97], [1.583, 2.751, -10.541], [-1.432, 0.939, -9.975], [-0.175, 3.753, -9.978], [1.591, 2.763, -7.537], [-1.541, 0.944, -8.037], [-0.057, 3.718, -8.042], [1.6, 0.855, -8.275], [-1.613, 2.769, -7.419], [0.026, 0.014, -7.422], [-1.606, 2.768, -5.491], [0.014, 0.008, -5.492], [1.593, 2.752, -5.547], [-3.188, 3.695, -4.855], [3.181, 3.678, -4.872], [0.008, 3.679, -4.871], [-3.188, 3.682, -2.917], [3.188, 3.682, -2.917], [0.0, 3.682, -2.917], [-1.594, 2.761, -2.277], [0.0, 0.0, -2.277], [1.594, 2.761, -2.277], [-1.594, 2.761, -0.32], [0.0, 0.0, -0.32], [1.594, 2.761, -0.32], [-3.188, 3.682, 0.32], [3.188, 3.682, 0.32], [0.0, 3.682, 0.32], [-3.188, 3.682, 2.277], [3.188, 3.682, 2.277], [0.0, 3.682, 2.277], [-1.594, 2.761, 2.917], [0.0, 0.0, 2.917], [1.594, 2.761, 2.917], [-1.596, 2.765, 4.866], [-0.001, 0.003, 4.867], [1.593, 2.765, 4.867], [-3.19, 3.686, 5.506], [3.188, 3.686, 5.506], [-0.002, 3.684, 5.507], [-0.002, 3.685, 7.46], [-1.593, 0.931, 7.458], [1.588, 0.93, 7.459], [-0.003, 0.006, 8.093], [1.595, 2.77, 8.093], [-1.598, 2.771, 8.095], [-0.008, 5.373, 10.04], [-1.748, 2.85, 10.043], [1.743, 2.848, 10.04], [3.176, 1.852, 12.26], [-3.192, 1.849, 12.236], [2.996, 3.588, 13.374], [-3.019, 3.578, 13.368], [-0.003, 3.915, 13.373], [-0.009, 1.857, 13.631], [2.498, 3.29, 15.35], [-2.535, 3.277, 15.352], [0.038, 4.523, 15.319], [-0.004, 1.864, 16.876], [-1.586, 4.613, 17.484], [1.594, 4.618, 18.0], [-0.788, 3.241, 19.585], [1.598, 1.856, 19.602], [3.989, 3.233, 19.595], [1.603, 4.618, 21.199], [0.022, 1.852, 21.701], [-1.577, 4.618, 22.256]]}}], "notes_on_the_results": {"notes": ["a negative interface energy may mean that the two crystals gain by reacting, or may come from where a free chemical potential was put in its range. The barrier is that of the arrangements found, and another search could give a different one", "the search could add or remove atoms at the chemical potentials given, as if from a reservoir, and the interface energy includes what that gained; had the two crystals been their only source, with pure elements left over, the same cells would give −0.10 J/m², or less if those elements reacted in turn"]}, "run_times": ["structure search with the learned potential PET-MAD (71 atoms): 333 s on 16 vCPUs (AMD EPYC).", "r²SCAN relaxation in our DFT code (71 atoms): 180 s on 16 vCPUs (Intel Xeon).", "r²SCAN single point in our DFT code (71 atoms): 208 s on 16 vCPUs (AMD EPYC)."]}